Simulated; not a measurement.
{"formula": "Ba2USe2S2", "space_group": "I4/mmm", "property": "Bader charges", "method": {"name": "r²SCAN+rVV10, with Bader's analysis of the density", "program": "our DFT code", "known_error": "In our tests on over 100 crystals, our DFT code's and VASP's mean charges of an element differed by 0.01 e in the median, and by about 0.3 e at most, in perchlorates, where our DFT code's match a calculation with all the electrons."}, "notes": ["A Bader charge is not an oxidation state: in a salt it's usually smaller, and in an alloy it also counts how the atoms share the space.", "Our own script averages the atoms' charges, and gives any maximum of the density on a bond between two like atoms of a non-metal or metalloid to those atoms.", "Electrons between the atoms, as in an electride, count as an atom's unless the density has a maximum there.", "The values leave out spin–orbit coupling.", "The remaining notes are on the crystal's structure and ground state.", "A partly filled 5f shell has several states in r²SCAN, and a calculation can end in one that is up to 0.1 eV per atom above the lowest, with another gap and another ranking of the magnetic orders.", "The ground state's moments on uranium are the spins alone, without the orbital moments that spin–orbit coupling brings. The real moments on uranium, and their order, may be quite different, or they may vanish.", "r²SCAN puts the filled 5f levels of uranium too high and the empty ones too low, which can close a gap, and then makes its magnetic order unreliable.", "r²SCAN+rVV10 can give a metal moments that are too large, or that the real one lacks, and can choose the wrong order."], "caution": "The crystal's structure or ground state is in some doubt; see the notes after the results.", "structure": {"cell": {"a": 5.202, "c": 16.53}, "sites": [["Ba", "4e", 0, 0, 0.3618], ["U", "2a", 0, 0, 0], ["Se", "4e", 0, 0, 0.1699], ["S", "4c", 0, 0.5, 0]], "relaxed_in": "r²SCAN+rVV10", "starting_structure": "a calculated one from the Alexandria database"}, "values": {"mean_charges_e": {"Ba": 1.52, "U": 2.0, "Se": -1.29, "S": -1.23}, "mean_basin_volumes_Å3": {"Ba": 29.6, "U": 18.7, "Se": 44.5, "S": 28.4}}, "ground_state": {"method": "r²SCAN+rVV10", "program": "our DFT code", "energy_above_hull_meV_per_atom": 54, "magnetic_order": "ferromagnetic", "kind_of_order_is_decided_in_this_method": false}, "notes_on_the_results": {"notes": ["The remaining notes are on the crystal's structure and ground state.", "The magnetic order is undecided, since the lowest states are too close to rank with confidence.", "The magnetic order is in doubt, since the runs that ranked the orders may have filled the orbitals differently.", "Spin–orbit coupling takes the ground state's density of states at the Fermi level from 0.26 to 0.56 per eV per atom. So large a change may come from a sharp peak, and is then unreliable."]}, "run_times": {"this_property": ["Our DFT code, r²SCAN+rVV10 single point with Bader charges (7 atoms, 392 k-points, spin-polarised): 20 s on 16 vCPUs (Intel Xeon)."]}}